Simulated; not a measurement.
{"material": "amorphous C₅₁Si₃₁N₁₈ at 2.903 g/cm³", "nominal_atomic_percent": {"C": 51.0, "N": 18.0, "Si": 31.0}, "how_its_cells_were_made": "Learned potentials (NEPs) cooled 6 melts of about 100 atoms (starting temperature 4400 to 4800 K) at 9.6 to 39 K/ps, at the stated density. Of several coolings of each, the amorphous one of lowest energy was annealed by the learned potential PET-MAD. The amorphous ones were 6 from NEP89. VASP, in r²SCAN+rVV10 without spin, then relaxed each glass's atoms at 0 K. Springs hindered gas molecules from forming while it was hot. The density is an input. So fast a quench leaves far more dangling bonds than a real film has, and the composition may really crystallise or unmix.", "cell": "Number 1 of 6. One cell's values scatter about the glass's.", "atoms_in_the_cell": {"C": 51, "N": 18, "Si": 31}, "structure": {"method": "A learned potential's quench, last relaxed in r²SCAN+rVV10 by our DFT code.", "cubic_cell_side_angstrom": 9.975, "positions_angstrom": {"C": [[0.84, 4.58, 6.32], [4.02, 1.06, 6.62], [1.39, 1.47, 4.07], [2.24, 0.2, 3.77], [6.52, 5.22, 2.37], [9.85, 4.58, 0.2], [1.12, 8.22, 5.13], [4.11, 4.02, 1.97], [5.46, 4.57, 1.39], [9.02, 5.4, 3.02], [6.49, 1.32, 2.16], [3.78, 6.76, 4.65], [0.36, 5.27, 2.57], [4.59, 2.68, 0.09], [3.09, 2.19, 7.0], [5.88, 0.02, 4.56], [9.54, 3.23, 7.97], [7.92, 5.14, 2.1], [8.2, 2.99, 1.29], [2.19, 8.87, 4.25], [1.26, 6.77, 5.49], [0.23, 5.88, 5.75], [2.13, 4.58, 5.34], [7.8, 5.2, 9.59], [3.48, 5.09, 2.83], [4.04, 9.69, 6.82], [7.59, 7.2, 5.08], [8.93, 9.47, 3.14], [1.2, 4.81, 7.82], [8.4, 4.44, 0.77], [3.25, 7.92, 3.73], [3.3, 0.51, 2.72], [0.01, 3.2, 6.49], [3.34, 3.49, 0.69], [2.48, 5.24, 8.05], [5.74, 3.21, 9.13], [1.95, 2.65, 3.12], [5.83, 5.92, 3.5], [6.92, 2.45, 1.39], [0.18, 4.24, 8.71], [9.51, 2.34, 1.75], [3.26, 5.71, 6.94], [4.4, 5.79, 3.65], [0.75, 5.18, 1.13], [6.24, 6.81, 4.58], [1.87, 6.11, 0.73], [5.06, 7.2, 5.41], [5.72, 0.16, 1.51], [4.96, 5.58, 0.25], [5.88, 3.23, 0.68], [2.61, 6.06, 5.59]], "N": [[1.58, 8.18, 8.28], [1.18, 0.58, 7.21], [1.15, 1.74, 9.82], [1.26, 8.91, 1.11], [6.14, 5.55, 7.41], [9.38, 7.53, 0.29], [8.64, 0.05, 0.32], [3.84, 8.07, 1.1], [3.28, 0.16, 9.42], [7.62, 4.39, 5.35], [6.73, 2.39, 6.51], [6.74, 7.91, 0.14], [4.52, 7.66, 8.49], [8.37, 1.71, 4.39], [9.0, 8.93, 6.49], [8.66, 2.26, 8.55], [6.28, 0.59, 8.93], [4.46, 2.73, 4.61]], "Si": [[6.12, 4.28, 6.22], [1.78, 4.46, 3.55], [9.16, 8.5, 4.76], [9.37, 1.57, 0.06], [6.18, 4.92, 9.0], [0.69, 8.95, 6.93], [2.83, 9.55, 1.14], [6.91, 2.05, 8.27], [1.42, 2.79, 1.26], [5.57, 8.89, 6.06], [4.8, 6.56, 7.16], [7.34, 0.57, 3.56], [3.75, 3.75, 6.01], [7.64, 7.91, 6.94], [2.93, 6.9, 2.08], [2.13, 1.35, 8.47], [6.98, 9.59, 0.23], [4.86, 0.89, 9.93], [8.29, 2.85, 5.61], [1.07, 7.6, 9.87], [8.61, 5.7, 4.84], [4.73, 9.37, 3.07], [9.66, 1.31, 3.29], [3.18, 5.11, 9.76], [9.5, 8.93, 1.37], [5.1, 7.37, 0.12], [3.81, 2.41, 3.04], [1.37, 1.87, 6.03], [8.03, 6.97, 9.36], [3.25, 8.76, 8.19], [5.36, 1.57, 5.45]]}}, "density": {"method": "It's an input.", "g_per_cm3": 2.9}, "pressure": {"method": "The static pressure at that density, in r²SCAN+rVV10 by our DFT code.", "known_error": "It was within 1.5 GPa of VASP's in 19 films. It depends on the quench, and isn't a prediction of a deposited film's stress.", "gpa": -2.9}, "thermal_conductivity": {"method": "Calculated by the harmonic theory of Allen and Feldman, in r²SCAN+rVV10 without spin, by our plane-wave PAW DFT code. That relaxed the cell's atoms again at its volume, to 0.003 eV/Å, and found its force constants by perturbation theory, at 500 eV and the k-point (¼, ¼, ¼). They were interpolated to 4×4×4 wavevectors. The long-ranged forces of the Born charges are left out in this cell, where the filled and empty levels at that k-point, which may be a defect's, lie within 0.5 eV, and the levels there are smeared by 0.05 eV. A mode's diffusivity sums its couplings to the others by the heat flux, and we gave that sum's delta function a Gaussian's standard deviation of 2.1 meV, which is four spacings of the lower half of the modes. The modes have Bose–Einstein statistics, and the structure is frozen at every temperature. Anharmonicity, the long free paths of sound waves, any electrons' heat and a film's interfaces are left out.", "known_error": "It failed its check, and can read far too low. For 17 films of silicon nitride, silicon and carbon at room temperature, it gave a median 0.7 of the measured value, and 0.4 to 1.0 for eight in ten. It told them apart no better than one constant does. Hydrogenated silicon came out at a third of the measured value, and a bulk diamond-like carbon at under a tenth. Three carbon films read 0.8 to 1.5 at room temperature, and 0.4 to 0.9 at 100 K.", "cautions": ["Some of these results are doubtful; see the notes after them."], "at_300_k_w_per_m_k": 1.38, "along_x_y_and_z_at_300_k_w_per_m_k": [1.57, 1.24, 1.35], "by_temperature_w_per_m_k": {"100 K": 0.495, "150 K": 0.818, "200 K": 1.07, "250 K": 1.25, "300 K": 1.38, "400 K": 1.56, "500 K": 1.66, "600 K": 1.72}, "notes_on_the_results": {"cautions": ["In this cell, halving or doubling the Gaussian changes the value at 300 K by 12%.", "In this cell, halving or doubling the Gaussian changes the value at 100 K by 29%."]}}, "run_times": ["r²SCAN+rVV10 relaxation, perturbation theory and Allen–Feldman sums in our DFT code (100 atoms): 479 s on 16 vCPUs (AMD EPYC)."]}